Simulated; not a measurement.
{"formula": "Ca2Pt3AlSi4", "space_group": "P-4m2", "property": "Bader charges", "method": {"name": "r²SCAN, with Bader's analysis of the density", "program": "our DFT code", "known_error": "In our tests on over 100 crystals, our DFT code's and VASP's mean charges of an element differed by 0.01 e in the median, and by about 0.3 e at most, in perchlorates, where our DFT code's match a calculation with all the electrons."}, "notes": ["Sites are numbered by element in the order of the structure's list, and are given only where an element's atoms differ by 0.05 e or more.", "A Bader charge is not an oxidation state: in a salt it's usually smaller, and in an alloy it also counts how the atoms share the space.", "Our own script averages the atoms' charges, and gives any maximum of the density on a bond between two like atoms of a non-metal or metalloid to those atoms.", "Electrons between the atoms, as in an electride, count as an atom's unless the density has a maximum there.", "The values leave out spin–orbit coupling."], "values": {"mean_charges_e": {"Ca": 1.41, "Pt": -1.97, "Al": 1.83, "Si": 0.31}, "charges_of_unlike_sites_e": {"Pt1": -1.6, "Pt2": -2.15, "Si1": 1.14, "Si2": 1.11, "Si3": -0.5}, "mean_basin_volumes_Å3": {"Ca": 12.9, "Pt": 26.2, "Al": 7.6, "Si": 15.7}}, "structure": {"cell": {"a": 4.106, "c": 10.365}, "sites": [["Ca", "2g", 0, 0.5, 0.2528], ["Pt", "1a", 0, 0, 0], ["Pt", "2g", 0, 0.5, 0.6241], ["Al", "1b", 0.5, 0.5, 0], ["Si", "1c", 0.5, 0.5, 0.5], ["Si", "1d", 0, 0, 0.5], ["Si", "2g", 0, 0.5, 0.8561]], "relaxed_in": "r²SCAN", "starting_structure": "a calculated one from the Alexandria database"}, "ground_state": {"method": "r²SCAN", "program": "our DFT code", "energy_above_hull_meV_per_atom": 20, "magnetic_order": "none"}, "run_times": {"this_property": ["Our DFT code, r²SCAN single point with Bader charges (10 atoms, 486 k-points): 21 s on 4 vCPUs (AMD EPYC)."]}}